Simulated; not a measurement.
{"formula": "WCl4", "space_group": "C2/m", "property": "relaxed structure and ground state", "method": {"name": "r²SCAN+rVV10", "program": "dft", "spin_orbit_shift_from": {"band gap": "r²SCAN+rVV10+SOC", "formation energy": "r²SCAN+rVV10+SOC"}, "in_general": "The crystal is relaxed with density functional theory in a plane-wave PAW code, using r²SCAN+rVV10, with spin. That is r²SCAN, a meta-GGA functional, with the nonlocal rVV10 term for dispersion forces. DFT starts from a learned potential's guess (PET-MAD or PET-OMat) where that lies near the starting structure, and from the starting structure too where the guess goes far. A few collinear magnetic orders are tried wherever a moment survives, and the relaxation keeps the starting symmetry unless such an order lowers it. All this is at 0 K, for perfectly ordered crystals, without zero-point energy, spin–orbit coupling or a Hubbard U."}, "values": {"volume_Å3_per_atom": 22.98, "density_g_per_cm3": 4.71, "formation_energy_eV_per_atom": -1.113, "cohesive_energy_eV_per_atom": 3.84, "band_gap_eV": 0.38, "least_direct_gap_eV": 0.47, "formation_energy_with_spin_orbit_eV_per_atom": -1.105, "band_gap_with_spin_orbit_eV": 0.42, "magnetic_order": "none"}, "structure": {"cell": {"a": 11.727, "b": 6.435, "c": 8.112, "beta": 131.33}, "sites": [["W", "4g", 0, 0.204, 0], ["Cl", "4i", 0.2211, 0, 0.1849], ["Cl", "4i", 0.3155, 0, 0.8454], ["Cl", "8j", 0.0287, 0.2384, 0.3068]], "relaxed_in": "r²SCAN+rVV10", "starting_structure": "a calculated one from the Materials Project", "before_relaxation": {"space_group": "C2/m", "cell": {"a": 12.186, "b": 6.467, "c": 8.289, "beta": 130.82}, "sites": [["W", "4g", 0, 0.2036, 0], ["Cl", "4i", 0.212, 0, 0.1833], ["Cl", "4i", 0.3233, 0, 0.8472], ["Cl", "8j", 0.0216, 0.2383, 0.295]]}}, "notes_on_the_results": {"notes": ["Relaxed WCl₄: space group C2/m, 10 atoms in the primitive cell, 22.98 Å³ per atom, 4.71 g/cm³", "Neighbours: W has 6 Cl (2 at 2.29, 2 at 2.36 and 2 at 2.51 Å) and 1 W at 2.63 Å [WCl₆ octahedron, angles 81 to 112°]. Cl1 has 2 W at 2.36 Å (68° apart). Cl2 has 2 W at 2.51 Å (99° apart). Cl3 has 1 W at 2.29 Å.", "The strongest bonds, judged by their lengths, form chains, and the shortest contact between those is Cl–Cl at 3.48 Å.", "Formation energy: −1.113 eV per atom, from bcc W (space group Im-3m) and Cl₂ molecules.", "Cohesive energy: 3.84 eV per atom, from free atoms. The elements' own are W 8.40, Cl 1.31. The calculated values leave out spin–orbit coupling, which lowers the cohesive energy of this crystal by 0.11 eV per atom, to 3.73. That estimate combines the change in its formation energy with those in the elements' own cohesive energies.", "Magnetism: no moments. No lower state came from starting with parallel or opposed spins.", "Band gap (r²SCAN+rVV10): 0.38 eV, indirect, from a point near k = (1, 0.22, 0) to the zone-boundary point k = (1, 0, −0.5). The least direct gap is 0.47 eV, at a point near k = (0, 0.73, 0). Here k is in the reciprocal axes of the conventional cell.", "Band gap in r²SCAN+rVV10, with spin–orbit coupling: 0.42 eV, against 0.38 eV without it. With it the least direct gap is 0.51 eV.", "In r²SCAN+rVV10 the coupling raises the formation energy by 0.008 eV per atom, to −1.105."]}, "run_times": {"this_calculation": ["r²SCAN+rVV10 single point, 5 runs (10 atoms): from 5 s (60 k-points) to 22 s (45 k-points, spin-polarised) on 4 vCPUs (AMD EPYC), summing to 53 s.", "r²SCAN+rVV10 single point (10 atoms, 6×6×6 k-mesh): 7 s on 16 vCPUs (AMD EPYC).", "r²SCAN+rVV10 relaxation, 2 runs (10 atoms): 6 s (180 k-points, 2 steps) and 33 s (100 k-points, 8 steps) on 16 vCPUs (AMD EPYC).", "r²SCAN+rVV10 single point with band energies, 3 runs (10 atoms, 100 k-points): from 7 s (bands at 45 k-points) to 19 s (bands at 196 k-points) on 16 vCPUs, summing to 36 s.", "r²SCAN+rVV10+SOC single point with band energies (10 atoms, 60 k-points, bands at 11 k-points): 9 s on 16 vCPUs (AMD EPYC).", "Together these used 28 vCPU-minutes."]}}